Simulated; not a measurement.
{"formula": "Cs2Bi2PuS6", "space_group": "C2/m", "property": "refractive index and optical absorption", "method": {"name": "r²SCAN+rVV10 by independent particles, moved to HSE06's gap, without excitons, local fields, phonons or spin–orbit coupling", "program": "dft", "known_error": "We have no test on magnets, and in our tests on 54 other crystals with direct gaps over 1.2 eV, it missed the refractive index measured below the gap by 3% on average."}, "notes": ["In a magnet one shift for all transitions is crude, and those within an ion's own shell, which colour many such crystals, are missing. With Bi and Pu, spin–orbit coupling could lower the edge by anything from almost nothing to about 1.2 eV, and no value from this spectrum is corrected for that. If p, d or f levels of Bi and Pu form a band edge, spin–orbit coupling mixes them, which can brighten a weak or forbidden transition, though not one that parity forbids, and can shrink the spread between polarisations. r²SCAN+rVV10 misplaces the f levels of Pu, so the transitions from or to them are unreliable.", "Spin–orbit coupling, which is left out, splits a partly filled f shell, and may change the gap and this spectrum markedly.", "The onsets share the error of HSE06's gap. We have no test on such magnets, and in our tests on four magnetic dioxides of actinides HSE06 missed the measured gap by 0.3 eV on average.", "The remaining notes are on the crystal's structure and ground state.", "A partly filled 5f shell has several states in r²SCAN, and a calculation can end in one that is up to 0.1 eV per atom above the lowest, with another gap and another ranking of the magnetic orders.", "r²SCAN puts the filled 5f levels of plutonium too high and the empty ones too low, so the real gap may be much wider than r²SCAN's.", "r²SCAN+rVV10 can choose the wrong magnetic order, or give one to a crystal that really has none."], "caution": "Some of these results are doubtful; see the notes after them.", "structure": {"cell": {"a": 7.026, "b": 12.159, "c": 8.56, "beta": 106.59}, "sites": [["Cs", "4g", 0, 0.1704, 0], ["Bi", "4h", 0, 0.3326, 0.5], ["Pu", "2c", 0, 0, 0.5], ["S", "4i", 0.2545, 0, 0.3158], ["S", "8j", 0.2246, 0.1602, 0.685]], "relaxed_in": "r²SCAN+rVV10", "starting_structure": "a calculated one from the Alexandria database"}, "values": {"refractive_index_at_long_wavelengths": 2.47, "electronic_permittivity": 6.13, "refractive_index_at_589_nm": 2.74, "refractive_index_at_589_nm_by_polarisation": {"perpendicular to the ab plane": 2.47, "along b": 2.86, "along a": 2.86}, "birefringence_at_long_wavelengths": 0.232, "birefringence_at_589_nm": 0.398, "abbe_number": null, "onset_of_direct_absorption_at_1_per_μm_eV": 2.04, "onset_above_band_gap_eV": 0.49, "onset_of_direct_absorption_at_10_per_μm_eV": 3.71, "direct_absorption_at_589_nm_per_μm": 2.6, "efficiency_of_an_ideal_solar_cell_0.5_μm_thick_by_direct_absorption_percent": 17.2}, "ground_state": {"method": "r²SCAN+rVV10", "program": "dft", "energy_above_hull_meV_per_atom": 2, "magnetic_order": "antiferromagnetic"}, "notes_on_the_results": {"notes": ["Every transition is moved up by 0.77 eV, which makes the least direct gap 1.55 eV, as in HSE06. That is also its band gap.", "The transition across r²SCAN+rVV10's least direct gap is forbidden or nearly so: its Kane energy 2|p|²/m is under 0.01 eV. The first transition at that point whose mean Kane energy is 1 eV or more lies 2.68 eV higher.", "Direct absorption that is under 1 per μm, but can still matter in a thick piece, begins at the least direct gap of 1.55 eV.", "Some polarisation reaches 1 per μm at 1.88 eV, and each has done so by 2.05 eV. But they don't all reach it at once until 2.84 eV.", "Up to 9 eV, the mean ε₂, smoothed by 0.1 eV, has peaks of 0.90 at 3.0 eV, 14 at 4.7 eV and 3.8 at 8.6 eV.", "Light of 589 nm lies above the direct gap, so the index there is the real part of a complex one, which we haven't tested and which can change fast with the wavelength. The mean index rises by 0.0612 from 656 to 486 nm, for an Abbe number of 28.2, which doesn't count, since the crystal absorbs at or near those wavelengths.", "Sunlight (AM1.5G) offers 27.1 mA/cm² above the band gap of 1.55 eV, of which a film 500 nm thick on a mirror, with no reflection at its front, absorbs 15.1. With only the radiative loss of a perfect absorber with that gap, a film's efficiency would be 17.2%.", "The remaining notes are on the crystal's structure and ground state.", "The ground state's moments on plutonium are the spins alone, without the orbital moments that spin–orbit coupling brings. The real moments on plutonium, and their order, may be quite different, or they may vanish.", "The spins lie 7.0 Å or more apart and hardly couple, so they would be paramagnetic at all but the lowest temperatures."]}, "run_times": {"this_property": ["HSE06 single point with band energies (22 atoms, 12 k-points, bands at 4 k-points, spin-polarised): 57 min on 32 vCPUs (Intel Xeon).", "PBEsol+U single point, 2 runs (22 atoms, 4 k-points, spin-polarised): 78 s to 1.8 min each on 4 vCPUs (Intel Xeon).", "PBEsol+U single point (22 atoms, 4 k-points, spin-polarised): 68 s on 16 vCPUs (Intel Xeon).", "PBEsol+U search for the lowest filling of the orbitals (22 atoms, 4 k-points, spin-polarised, light settings): 23 min on 4 vCPUs (Intel Xeon).", "HSE06 single point with band energies, with its SCF unconverged, 2 runs (22 atoms, 12 k-points, bands at 4 k-points, spin-polarised): 3.1 to 4.3 min each on 32 vCPUs (Intel Xeon).", "r²SCAN+rVV10 single point with independent-particle optics, 2 runs (22 atoms, 72 k-points, spin-polarised): 5.0 min (1 k-point for the optics, 60 empty bands) and 47 min (145 empty bands, k·p interpolation between the k-points) on 16 vCPUs.", "Together these used 51 vCPU-hours."]}}